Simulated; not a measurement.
{"formula": "MgIn2HfO6", "space_group": "R3", "property": "piezoelectric response", "method": {"name": "r²SCAN, from the Berry phases and stresses of strained cells, the Born charges and the vibrations at Γ, at 0 K", "program": "dft", "known_error": "In our tests of r²SCAN on three crystals like wurtzite, d₃₃ was 2 to 20% from the measured one, and a soft crystal's coefficients, or those whose electrons' and atoms' parts largely cancel, can be much further off."}, "notes": ["The coefficients are the independent ones of one domain, in Voigt's notation, with x along a and y in the plane of a and b. e is for a held strain, and d for a free crystal. Both change sign in the inverted crystal.", "The values leave out spin–orbit coupling.", "The remaining notes are on the crystal's structure and ground state.", "The gap in r²SCAN is typically 20 to 30% too narrow, by our tests."], "caution": "Some of these results are doubtful; see the notes after them.", "values": {"largest_longitudinal_e_C_per_m2": 0.79, "largest_longitudinal_d_pC_per_N": 3.9, "largest_shear_d_pC_per_N": 5.6, "size_of_hydrostatic_d_pC_per_N": 2.7, "largest_longitudinal_g_mV_m_per_N": 28.3, "largest_thickness_coupling_k2_percent": 2.0, "largest_shear_thickness_coupling_k2_percent": 1.6, "largest_clamped_film_e31f_C_per_m2": 0.44, "largest_harvesting_figure_GPa": 1.7, "e_C_per_m2": {"e11": -0.14, "e14": 0.26, "e15": -0.29, "e22": -0.02, "e31": -0.16, "e33": -0.79}, "d_pC_per_N": {"d11": -1.4, "d14": 4.0, "d15": -4.3, "d22": -0.3, "d31": 0.6, "d33": -3.9}, "elastic_constants_GPa": {"C11": 294, "C12": 141, "C13": 105, "C33": 236, "C44": 71.4, "C14": 11.2, "C15": -4.5}}, "structure": {"cell": {"a": 5.39, "c": 14.407}, "sites": [["Mg", "3a", 0, 0, 0], ["In", "3a", 0, 0, 0.2149], ["In", "3a", 0, 0, 0.7115], ["Hf", "3a", 0, 0, 0.5001], ["O", "9b", 0.0167, 0.7124, 0.6015], ["O", "9b", 0.0225, 0.3748, 0.7693]], "relaxed_in": "r²SCAN", "starting_structure": "a calculated one from the Alexandria database"}, "ground_state": {"method": "r²SCAN", "program": "dft", "energy_above_hull_meV_per_atom": 59, "magnetic_order": "none"}, "notes_on_the_results": {"notes": ["The longitudinal e is largest in size along c, at −0.79 C/m². Of that, +0.01 comes from the electrons with the atoms held, and −0.80 from the atoms' shifts, to which the vibration at 194 cm⁻¹ (69% In and 16% Hf, by kinetic energy) gives −0.50.", "A plate's most nearly longitudinal thickness vibration has a coupling k² of up to 2.0%, with the plate's normal along c. Along it, the static permittivity with the cell held is 15.1, and the stiffness against stretching is 236 GPa. A shear thickness vibration's k² is up to 1.6%, with the normal along (x, y, z) = (0.84, 0.44, 0.30). Its motion is along (x, y, z) = (−0.16, 0.71, −0.69), with an e of 0.35 C/m² in size and a stiffness at zero field of 65.2 GPa. The static permittivity along that normal is 13.1.", "In a film that its substrate holds in the plane, the transverse coefficient e₃₁,f, which is the charge on its faces for a stretch in the plane, is up to 0.44 C/m² in size, with the film's normal along (x, y, z) = (−0.34, 0.93, 0.13). With that normal, e₃₁,f is +0.44 C/m² for a stretch along (x, y, z) = (0.75, 0.35, −0.56), against −0.11 for one across that. Of the +0.44, +0.20 comes from the electrons with the atoms held, and +0.24 from the atoms' shifts, to which the vibration at 395 cm⁻¹ (88% O, by kinetic energy) gives +0.33. The harvesting figure e₃₁,f²/ε is up to 1.7 GPa, with the normal along (x, y, z) = (−0.34, 0.93, 0.12), where the film's relative permittivity is 13.0.", "In size, the largest longitudinal d is 3.9 pC/N, along c. The largest voltage coefficient g of a plate with electrodes on its faces, which is d over the free crystal's permittivity, both along its normal, is 28.3 mV m/N, along c. The largest shear coefficient of any cut is 5.6 pC/N in size, with the field along (x, y, z) = (0.77, 0.51, 0.38), and the shear in a plane that contains the field. The hydrostatic coefficient, which is the polarisation that an equal pressure on all sides gives, is 2.7 pC/N in size. For a field along the polar axis, in whichever sense gives the larger result, the least of the three principal strain coefficients is −0.6 pC/N. That is no further from zero than its error of 0.8 pC/N, so its sign isn't settled."]}, "run_times": {"this_property": ["r²SCAN DFPT Γ-point phonons, permittivity and Born charges with their ground state (10 atoms, 98 k-points, further k-points of its own for the field's response): 28 s on 16 vCPUs (Intel Xeon).", "r²SCAN single point with Berry-phase polarisation, 5 runs (10 atoms, 5×5×5 k-mesh): 11 to 32 s each on 4 vCPUs (Intel Xeon), summing to 1.9 min.", "Together these used 15 vCPU-minutes."]}}